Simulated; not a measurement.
{"formula": "Sc2TeS2", "space_group": "Immm", "property": "point defect", "of": {"defect": "Ni on Sc's site"}, "method": {"name": "r²SCAN+rVV10 supercell at one k-point, searched from several starting structures in PBEsol, corrected for its size, and set against HSE06's band edges", "program": "VASP 6.6.1, with our DFT code for the band edges and the permittivity, and pydefect 0.10.1 for the correction", "known_error": "Twenty-nine levels of Ti to Cu, nearly all in tetrahedral semiconductors, were 0.2 eV from measured ones on average, but both in gaps of over 3.5 eV were 0.8 too high; formation energies were 0.5 eV off for Schottky and Frenkel pairs, nearly all in halides, and a like calculation of neutral oxygen vacancies was 0.8 eV off."}, "notes": ["Charges from +3 to −3 were calculated, in a supercell of 50 atoms whose images lie 10.9 Å apart. There, at one mean-value k-point, away from Γ, VASP relaxed 44 defect structures with PBEsol, and then, with r²SCAN+rVV10, the best at each charge that the defect held. A relaxation stops, often at its first step in the second functional, once it is predicted to gain under 4 meV more in the first or 8 meV in the second, and that gain is counted. One that runs out of steps may have up to 50 meV left. The size correction (after Kumagai and Oba) uses a static permittivity of 17 to 24 by axis.", "Only the nearest neighbours are listed, so longer bonds may be left out.", "The remaining notes are on the crystal's structure and ground state.", "Without spin–orbit coupling, a narrow gap in r²SCAN+rVV10 of a compound of Sb, Te, Hg or Tl can be too wide as well as too narrow."], "caution": "Some of these results are doubtful; see the notes after them.", "structure": {"cell": {"a": 3.9, "b": 5.079, "c": 12.531}, "sites": [["Sc", "4i", 0, 0, 0.1707], ["Te", "2b", 0, 0.5, 0.5], ["S", "4j", 0.5, 0, 0.3044]], "relaxed_in": "r²SCAN+rVV10", "starting_structure": "a calculated one, made by putting other elements into a structure from the Materials Project or the Crystallography Open Database and relaxing it with the learned potential PET-OMat"}, "values": {"stable_charges": null, "transition_levels": null, "formation_energy_with_fermi_level_at_valence_band_top_eV": null, "formation_energy_with_fermi_level_in_mid_gap_eV": null}, "ground_state": {"method": "r²SCAN+rVV10", "program": "our DFT code", "energy_above_hull_meV_per_atom": 25, "magnetic_order": "none"}, "notes_on_the_results": {"notes": ["The band edges are HSE06's, by our DFT code, 1.5 eV apart. Aligned by the mean electrostatic potential, HSE06's valence-band top lies 0.19 eV below r²SCAN+rVV10's, and its conduction-band bottom 0.28 eV above r²SCAN+rVV10's, whose gap is 1.05 eV with the supercell's settings. These values leave out spin–orbit coupling, which narrows the ground state's gap by 0.08 eV. Unless it is said below, a deep level stays put while those edges move, so its depth changes by that edge's shift.", "The defect's levels aren't settled, since at a charge of 0 a run didn't finish or didn't settle.", "The study goes on without counting those runs of the defect, so none of the numbers below is settled. That leaves no calculated state at a charge of 0, though one there may be stable. It may lie far lower, so any formation energy below may be far too high, and any charge beyond those that were calculated is a guess. As the Fermi level rises through the gap, the defect's charge goes from 0 to −1, then −2. (0/−1) isn't settled: at a charge of 0, a state that holds its hole may be missing. (−1/−2) lies 1.42 eV above the valence-band top and 0.10 eV below the conduction-band bottom. It isn't known whether the defect can turn positive.", "At a charge of −1, with two unpaired electrons and 77% of the atoms' spin on one Ni, it has 4 S at 2.43 to 2.52 Å and 2 Te at 2.88 Å, where Sc had 4 S at 2.57 Å and 2 Te at 2.89 Å. At a charge of −2, with one unpaired electron and 82% of the atoms' spin on one Ni, it has 3 S at 2.22 to 2.25 Å, where Sc had 4 S at 2.57 Å and 2 Te at 2.89 Å (of which 2 Te are now 3.85 Å away and 1 S is now 3.02 Å away), and lies 1.2 Å off the site.", "Formation energy, not settled: 1.75 eV with the Fermi level in mid-gap (2.50 eV or less at the valence-band top and 0.88 eV at the conduction-band bottom), under the conditions of growth that favour the defect most, with chemical potentials, counted from the elements at 0 K, of −0.14 eV for Ni and −3.16 eV for Sc, in equilibrium with solid Sc₂Te₃ from the Materials Project, solid Ni₃Te₄ (structure by analogy) and solid NiTe₂ from the Materials Project. These energies put the crystal 25 meV per atom above its competing phases of other formulas, which is within the functional's error, so it is taken as level with them, which narrows the chemical potentials' range or fixes them.", "Where Ni has a partly filled d or f shell, its levels are less sure, since r²SCAN misplaces such a shell. That near the conduction-band bottom, and at so high a charge, (−1/−2) may not lie in the gap at all, given the error of the correction for the cell's size.", "These further numbers aren't settled. A state at a charge of 0 isn't counted, since the run of another spin didn't settle. If it is counted, then by r²SCAN+rVV10's own states, at +3, +2, +1, 0, −1, −2 and −3, (0/−1) lies 0.18 eV above the valence-band top."]}, "run_times": {"this_property": ["Our DFT code, r²SCAN single point, 2 runs (5 atoms): 5 s (72 k-points) and 12 s (320 k-points) on 4 vCPUs (AMD EPYC).", "Our DFT code, r²SCAN single point with band energies, 3 runs (5 atoms, 72 k-points): from 7 s (bands at 12 k-points) to 46 s (bands at 109 k-points) on 4 vCPUs, summing to 61 s.", "Our DFT code, HSE06 single point with band energies (5 atoms, 144 k-points, bands at 6 k-points): 1.8 min on 16 vCPUs (Intel Xeon).", "Our DFT code, r²SCAN single point with band energies (5 atoms, 243 k-points, bands at 4 k-points): 4 s on 4 vCPUs (AMD EPYC 9R45).", "Our DFT code, r²SCAN DFPT Γ-point phonons, permittivity and Born charges with their ground state (5 atoms, 144 k-points, 576-point k-mesh for the density and further k-points of its own for the field's response): 1.9 min on 4 vCPUs (Intel Xeon Platinum 8375C).", "pydefect, finite-size charge corrections, 50 runs: 2 to 4 s each on 4 vCPUs, summing to 2.2 min.", "Its runs, timed or not, include those on the perfect crystal, and any on an element, but not those behind its hull of competing phases."]}}